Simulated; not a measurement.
{"formula": "Ba2CaCu2MoO8", "space_group": "P4/mmm", "property": "relaxed structure and formation energy", "method": {"name": "r²SCAN", "program": "dft", "known_error": "On oxides and halides in our tests, it missed measured formation enthalpies by 0.07 eV per atom and volumes by 1% on average. Its competing phases and elements may have used any of our builds. Put on one zero, their energies agreed within 0.13 meV per atom in nine of ten, but about one magnetic run in fifty ended in another state."}, "notes": ["A learned potential took the relaxation's first steps, and DFT finished it. No distortion of lower symmetry was looked for, except any that an order of spins or orbitals brings, so the crystal may be unstable against one.", "The hull is built from a list of measured and predicted phases of these elements, in the same method. Most of those were relaxed by a learned potential and then loosely by DFT, which in a few left the potential's cell as it was.", "In our tests the cohesive energies of 22 transition metals missed by 0.4 eV per atom on average, and a compound carries its elements' errors in proportion.", "The states at the Fermi level are averaged over about 0.1 eV.", "A label such as O1 counts that element's sites, in the structure's order.", "Our list of phases has no other structure of this formula, so none was compared.", "The relaxed crystal is itself among the listed phases, one from the Materials Project.", "Without a U, r²SCAN can turn an insulating oxide or halide with moments into a metal.", "r²SCAN can give a metal moments that are too large, or that the real one lacks, and can choose the wrong order."], "values": {"formation_energy_eV_per_atom": -2.248, "energy_above_hull_meV_per_atom": 78, "cohesive_energy_eV_per_atom": 5.27, "band_gap_eV": 0.0, "states_at_fermi_level_per_eV_per_atom": 0.1, "unenhanced_sommerfeld_coefficient_mJ_per_K2_per_mol_of_atoms": 0.23, "density_g_per_cm3": 6.04, "volume_Å3_per_atom": 13.07, "magnetic_order": "antiferromagnetic", "kind_of_order_is_decided_in_this_method": true, "net_moment_μB_per_formula_unit": 0.0, "dimensions_of_bonding": 3, "is_polar": false, "nearest_neighbours_Å": {"Mo–O": 1.87, "Cu–O": 1.94, "Ca–O": 2.48, "Ba–O": 2.76}, "neighbours": {"Ba": "12 O (4 at 2.76, 4 at 2.83 and 4 at 3.21 Å) [distorted BaO₁₂ cuboctahedron]", "Ca": "8 O at 2.48 Å [CaO₈ cube]", "Cu": "5 O (4 at 1.94 and 1 at 2.69 Å) [CuO₄ square]", "Mo": "6 O (2 at 1.87 and 4 at 1.94 Å) [MoO₆ octahedron]", "O1": "2 Mo at 1.94 Å (180° apart) and 4 Ba at 3.21 Å", "O2": "1 Mo at 1.87 Å, 1 Cu at 2.69 Å and 4 Ba at 2.83 Å", "O3": "2 Cu at 1.94 Å (178° apart), 2 Ca at 2.48 Å and 2 Ba at 2.76 Å"}, "shortest_distances_of_other_pairs_Å": {"Cu–Cu": 3.01, "Ca–Cu": 3.13, "Ba–Cu": 3.4, "Ba–Ca": 3.51, "Ba–Mo": 3.75, "Ba–Ba": 3.88, "Ca–Ca": 3.88, "Mo–Mo": 3.88}, "lowest_mixture_of_other_formulas": [{"formula": "Ba2CaMoO6", "space_group": "Fm-3m", "share_of_atoms": 0.714, "formation_energy_eV_per_atom": -2.948, "structure_is_from": "the Materials Project"}, {"formula": "CuO", "space_group": "C2/c", "share_of_atoms": 0.286, "formation_energy_eV_per_atom": -0.771, "structure_is_from": "the Materials Project"}], "energy_above_that_mixture_meV_per_atom": 78}, "structure": {"cell": {"a": 3.883, "c": 12.136}, "sites": [["Ba", "2g", 0, 0, 0.2895], ["Ca", "1a", 0, 0, 0], ["Cu", "2h", 0.5, 0.5, 0.1242], ["Mo", "1d", 0.5, 0.5, 0.5], ["O", "2e", 0, 0.5, 0.5], ["O", "2h", 0.5, 0.5, 0.3461], ["O", "4i", 0, 0.5, 0.1273]], "relaxed_in": "r²SCAN", "before_relaxation": {"source": "a calculated one from the Materials Project", "space_group": "P4/mmm", "cell": {"a": 3.93, "c": 12.426}, "sites": [["Ba", "2g", 0, 0, 0.2867], ["Ca", "1a", 0, 0, 0], ["Cu", "2h", 0.5, 0.5, 0.1212], ["Mo", "1d", 0.5, 0.5, 0.5], ["O", "2e", 0, 0.5, 0.5], ["O", "2h", 0.5, 0.5, 0.3463], ["O", "4i", 0, 0.5, 0.1263]]}}, "notes_on_the_results": {"notes": ["Through its 12 O, Ba shares faces with 5 Ba, 1 Ca, 4 Cu and 4 Mo, and corners with 8 Ba and 4 Ca. Through its 8 O, Ca shares faces with 2 Ba, edges with 4 Ca and 8 Cu, and corners with 8 Ba. Through its 5 O, Cu shares faces with 4 Ba, edges with 4 Ca, and corners with 4 Cu (Cu–O–Cu 178°) and 1 Mo. Through its 6 O, Mo shares faces with 8 Ba, and corners with 2 Cu and 4 Mo (Mo–O–Mo 180°).", "The formation energy is relative to bcc Ba, fcc Ca, fcc Cu, bcc Mo and O₂ molecules."]}, "run_times": {"relaxation_and_ground_state": ["The learned potential PET-MAD, first guess at the structure, which DFT may not use (14 atoms): 12 s on 4 vCPUs (AMD EPYC).", "r²SCAN single point, 8 runs (14 atoms): from 11 s (144 k-points, light settings) to 72 s (50 k-points, spin-polarised) on 4 vCPUs (AMD EPYC), summing to 3.7 min.", "r²SCAN single point, 8 runs (28 atoms, spin-polarised): from 10 s (72 k-points, light settings) to 34 s (256 k-points) on 16 vCPUs (AMD EPYC), summing to 2.0 min.", "r²SCAN relaxation, 6 runs: from 15 s (14 atoms, 196 k-points, spin-polarised, 4 steps) to 48 s (28 atoms, 256 k-points, spin-polarised, 4 steps) on 16 vCPUs (AMD EPYC), summing to 2.3 min.", "r²SCAN single point with band energies (28 atoms, 256 k-points, bands at 72 k-points, spin-polarised): 57 s on 16 vCPUs (AMD EPYC).", "Together these used 1.7 vCPU-hours."]}}